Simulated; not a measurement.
{"formula": "Na6HgBr6Cl2", "space_group": "Fm-3m", "property": "effective masses", "method": {"name": "r²SCAN+rVV10 without spin–orbit coupling or phonons, as the bare bands' conductivity masses, averaged over each edge's carriers at 300 K", "program": "The DFT code and BoltzTraP2 26.3.1", "known_error": "In our tests against HSE06 with spin–orbit coupling, r²SCAN's mean masses were 8% off for the electrons of 12 semiconductors and 13% off for the holes of nine, which were mostly too light."}, "notes": ["The distance to the next band is the least at one k-point, among the states within 0.1 eV of the edge.", "Spin–orbit coupling on its heavy atoms can change the masses markedly.", "Spin–orbit coupling splits a degenerate valence top, and in our tests on nine cubic crystals made the holes' density-of-states mass 1.8 times lighter.", "The remaining notes are on the crystal's structure and ground state.", "The gap of a halide in r²SCAN+rVV10 is typically 25 to 35% too narrow, by our tests."], "values": {"electron_mass_mₑ": 0.48, "electron_density_of_states_mass_mₑ": 0.46, "effective_density_of_conduction_states_at_300_K_per_cm3": 7.8e+18, "conduction_bottom_at": "Γ", "distance_to_the_next_conduction_band_eV": 2.75, "hole_mass_mₑ": 2.0, "hole_density_of_states_mass_mₑ": 8.0, "effective_density_of_valence_states_at_300_K_per_cm3": 5.7e+20, "valence_top_at": "Γ", "distance_to_the_next_valence_band_eV": 0.0}, "structure": {"cell": {"a": 11.578}, "sites": [["Na", "24d", 0, 0.25, 0.25], ["Hg", "4a", 0, 0, 0], ["Br", "24e", 0.2447, 0, 0], ["Cl", "8c", 0.25, 0.25, 0.25]], "relaxed_in": "r²SCAN+rVV10", "starting_structure": "a calculated one, made by putting other elements into a structure from the Materials Project or the Crystallography Open Database and relaxing it with the learned potential PET-OMat"}, "ground_state": {"method": "r²SCAN+rVV10", "program": "dft", "energy_above_hull_meV_per_atom": 15, "magnetic_order": "none"}, "notes_on_the_results": {"notes": ["Two bands meet at the valence top, to within 5 meV."]}, "run_times": {"this_property": ["r²SCAN+rVV10 single point with band energies, 2 runs (15 atoms, 3×3×3 k-mesh): 9 s (bands at 1 k-point) and 16 s (bands at 10 k-points) on 4 vCPUs (Intel Xeon).", "r²SCAN+rVV10 single point with band energies, 5 runs (15 atoms, 3×3×3 k-mesh): from 6 s (bands at 44 k-points) to 32 s (bands at 320 k-points) on 16 vCPUs (Intel Xeon), summing to 80 s.", "BoltzTraP2, band interpolation and Boltzmann transport (15 atoms, 3 bands, 236 irreducible k-points): 6 s on 4 vCPUs (AMD EPYC).", "Together these used 23 vCPU-minutes."]}}